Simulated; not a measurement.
{"formula": "ZrMnSb2", "space_group": "P-3m1", "property": "plasma frequency and Fermi velocity", "method": {"name": "r²SCAN", "program": "The DFT code and BoltzTraP2 26.3.1", "known_error": "In our tests on 28 metals, its plasma frequencies missed the measured ones by 13% in the median and were mostly too high, most of all in the magnets Fe and FeSn, at 1.7 and 2.6 times the measured."}, "notes": ["BoltzTraP2 interpolated the bands from 264 irreducible k-points. The sums over the Fermi surface are at 300 K, without spin–orbit coupling. The plasma frequency is Drude's, unscreened. All electrons are taken to have one mean free path λ, which isn't calculated. Correlations that make electrons heavier are left out.", "These are the figures of the magnetic order that is given, and can change much with that order.", "The remaining notes are on the crystal's structure and ground state.", "r²SCAN can give a metal moments that are too large, or that the real one lacks, and can choose the wrong order."], "values": {"plasma_frequency_eV": 4.31, "rms_fermi_velocity_1e5_m_per_s": 6.5, "resistivity_times_mean_free_path_1e-16_ohm_m2": 17.9, "lowest_plasma_frequency_eV": 4.11, "highest_plasma_frequency_eV": 4.4, "resistivity_times_mean_free_path_along_best_axis_1e-16_ohm_m2": 16.8, "resistivity_times_mean_free_path_along_worst_axis_1e-16_ohm_m2": 20.6, "spin_polarisation_of_current_percent": 29}, "structure": {"cell": {"a": 4.062, "c": 6.592}, "sites": [["Zr", "1a", 0, 0, 0], ["Mn", "1b", 0, 0, 0.5], ["Sb", "2d", "1/3", "2/3", 0.269]], "relaxed_in": "r²SCAN", "starting_structure": "a calculated one from the Alexandria database"}, "ground_state": {"method": "r²SCAN", "program": "dft", "energy_above_hull_meV_per_atom": 0, "magnetic_order": "ferromagnetic"}, "notes_on_the_results": {"notes": ["The plasma frequency is 4.40 eV in the ab plane and 4.11 along c, with a root mean square of 4.31.", "The resistivity times λ is 16.8 × 10⁻¹⁶ Ω m² in the ab plane and 20.6 along c, with a harmonic mean of 17.9.", "The mean plasma frequency is 3.46 eV for the majority spin and 2.56 eV for the minority spin, which add in squares. In these sums the two spins have 0.18 and 0.22 states per eV and atom, with root-mean-square velocities of 7.73 and 5.24 × 10⁵ m/s. With one relaxation time, the current's spin polarisation is 29%, in favour of the majority spin."]}, "run_times": {"this_property": ["r²SCAN single point with band energies, 3 runs (4 atoms, 3,072 k-points, spin-polarised): from 21 s (bands at 264 k-points) to 22 s (bands at 320 k-points) on 16 vCPUs (AMD EPYC), summing to 65 s.", "BoltzTraP2, band interpolation and Boltzmann transport, 2 runs (4 atoms, 6 bands): 8 s (101 irreducible k-points) and 9 s (264 irreducible k-points) on 4 vCPUs (AMD EPYC).", "Together these used 18 vCPU-minutes."]}}